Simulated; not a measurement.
{"formula": "TaPdPt4", "space_group": "C2/m", "property": "plasma frequency and Fermi velocity", "method": {"name": "r²SCAN", "program": "The DFT code and BoltzTraP2 26.3.1", "known_error": "In our tests on 28 metals, its plasma frequencies missed the measured ones by 13% in the median and were mostly too high, most of all in the magnets Fe and FeSn, at 1.7 and 2.6 times the measured."}, "notes": ["BoltzTraP2 interpolated the bands from 1598 irreducible k-points. The sums over the Fermi surface are at 300 K, without spin–orbit coupling. The plasma frequency is Drude's, unscreened. All electrons are taken to have one mean free path λ, which isn't calculated. Correlations that make electrons heavier are left out."], "values": {"plasma_frequency_eV": 4.1, "rms_fermi_velocity_1e5_m_per_s": 4.29, "resistivity_times_mean_free_path_1e-16_ohm_m2": 14.4, "lowest_plasma_frequency_eV": 3.64, "highest_plasma_frequency_eV": 4.69, "resistivity_times_mean_free_path_along_best_axis_1e-16_ohm_m2": 12.8, "resistivity_times_mean_free_path_along_worst_axis_1e-16_ohm_m2": 15.7}, "structure": {"cell": {"a": 9.008, "b": 3.889, "c": 5.597, "beta": 109.03}, "sites": [["Ta", "2a", 0, 0, 0], ["Pd", "2c", 0, 0, 0.5], ["Pt", "4i", 0.3349, 0, 0.1676], ["Pt", "4i", 0.3413, 0, 0.6756]], "relaxed_in": "r²SCAN", "starting_structure": "a calculated one from the Alexandria database"}, "ground_state": {"method": "r²SCAN", "program": "dft", "energy_above_hull_meV_per_atom": 15, "magnetic_order": "none"}, "notes_on_the_results": {"notes": ["The plasma frequency is 4.69 eV at 18° from c, 3.92 at 18° from the normal to the bc plane and 3.64 along b, with a root mean square of 4.10. On their own k-mesh, these sums have 0.54 states per eV and atom at the Fermi level.", "The resistivity times λ is 12.8 × 10⁻¹⁶ Ω m² at 7° from [10−1], 15.3 at 21° from [101] and 15.7 along b, with a harmonic mean of 14.4."]}, "run_times": {"this_property": ["r²SCAN single point with band energies, 5 runs (6 atoms, 480 k-points): from 11 s (bands at 614 k-points) to 16 s (bands at 1,598 k-points) on 16 vCPUs (AMD EPYC), summing to 62 s.", "BoltzTraP2, band interpolation and Boltzmann transport, 3 runs (6 atoms): from 6 s (4 bands, 262 irreducible k-points) to 17 s (5 bands, 1,598 irreducible k-points) on 4 vCPUs (AMD EPYC), summing to 29 s.", "Together these used 18 vCPU-minutes."]}}